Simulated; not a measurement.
{"formula": "BaFe2Si2O7", "space_group": "P2_1/c", "property": "refractive index and optical absorption", "method": {"name": "r²SCAN+U by independent particles, moved to HSE06's gap, without excitons, local fields, phonons or spin–orbit coupling", "program": "dft", "known_error": "We have no test on magnets, and in our tests on 54 other crystals with direct gaps over 1.2 eV, it missed the refractive index measured below the gap by 3% on average."}, "notes": ["In a magnet one shift for all transitions is crude, and those within an ion's own shell, which colour many such crystals, are missing.", "The onsets share the error of HSE06's gap. In our tests on 44 magnetic insulators of 3d metals, HSE06 missed the measured gap, mostly an edge of absorption, by 0.7 eV on average, and was usually too wide.", "The remaining notes are on the crystal's structure and ground state.", "In our tests on oxides, the gap in r²SCAN with a U missed measured ones by 0.5 eV on average, and was about as often too wide as too narrow.", "r²SCAN+U can choose the wrong magnetic order, or give one to a crystal that really has none."], "structure": {"cell": {"a": 7.519, "b": 13.752, "c": 7.115, "beta": 118.43}, "sites": [["Ba", "4e", 0.0135, 0.1446, 0.207], ["Fe", "4e", 0.461, 0.0038, 0.2067], ["Fe", "4e", 0.4961, 0.7433, 0.3046], ["Si", "4e", 0.2235, 0.1076, 0.7967], ["Si", "4e", 0.2219, 0.6161, 0.8794], ["O", "4e", 0.0103, 0.6213, 0.9015], ["O", "4e", 0.2187, 0.5163, 0.7616], ["O", "4e", 0.2237, 0.7107, 0.7421], ["O", "4e", 0.2452, 0.1848, 0.9789], ["O", "4e", 0.2733, -0.0034, 0.8851], ["O", "4e", 0.3739, 0.1283, 0.6954], ["O", "4e", 0.4114, 0.6229, 0.1195]], "relaxed_in": "r²SCAN+U (U = 2.5 eV on Fe)", "starting_structure": "a calculated one from the Materials Project"}, "values": {"refractive_index_at_long_wavelengths": 1.76, "electronic_permittivity": 3.09, "refractive_index_at_589_nm": 1.78, "refractive_index_at_589_nm_by_polarisation": {"at 40° from a": 1.77, "along b": 1.79, "at 11° from c": 1.79}, "birefringence_at_long_wavelengths": 0.018, "birefringence_at_589_nm": 0.023, "abbe_number": 40, "onset_of_direct_absorption_at_1_per_μm_eV": 3.88, "onset_above_band_gap_eV": 0.55, "onset_of_direct_absorption_at_10_per_μm_eV": 6.01, "direct_absorption_at_589_nm_per_μm": 0, "efficiency_of_an_ideal_solar_cell_0.5_μm_thick_by_direct_absorption_percent": 0.2}, "measured": ["Measured: refractive index 1.76 (andremeyerite, single crystal, at 589 nm, greatest principal value, natural crystal, minor Mn and Mg).", "Measured: refractive index 1.74 (andremeyerite, single crystal, at 589 nm, least principal value, natural crystal, minor Mn and Mg).", "Measured: refractive index 1.74 (andremeyerite, single crystal, at 589 nm, middle principal value, natural crystal, minor Mn and Mg)."], "ground_state": {"method": "r²SCAN+U", "program": "dft", "energy_above_hull_meV_per_atom": 0, "magnetic_order": "ferrimagnetic"}, "notes_on_the_results": {"notes": ["Every transition is moved up by 0.57 eV, which makes the least direct gap 3.42 eV, as in HSE06. The band gap in HSE06 is 3.33 eV, and without a phonon or the flip of a spin nothing is absorbed between the two.", "The transition across r²SCAN+U's least direct gap, at Γ, is weak: its Kane energy 2|p|²/m is 0.03 eV, as a mean over polarisations. That is summed over the 2 transitions within about 0.03 eV of the lowest. The first transition at that point whose mean Kane energy is 1 eV or more lies 2.30 eV higher.", "Direct absorption that is under 1 per μm, but can still matter in a thick piece, begins at the least direct gap of 3.42 eV.", "Some polarisation reaches 1 per μm at 3.83 eV, and at 5.19 eV all of them do, a spread of 1.36 eV. The first polarisation lies at 7° from c and the last perpendicular to the bc plane, 81° apart. In between, the strongest absorption falls back to 0.14 per μm, at 3.98 eV.", "Up to 10 eV, the mean ε₂, smoothed by 0.1 eV, has a peak of 0.34 at 4.2 eV.", "The remaining notes are on the crystal's structure and ground state.", "Its opposed Fe moments are equal, as in an antiferromagnet, and it counts as ferrimagnetic only because no symmetry relates their sites."]}, "run_times": {"this_property": ["HSE06 single point with band energies (48 atoms, 12 k-points, bands at 6 k-points, spin-polarised): 2.1 min on 32 vCPUs (Intel Xeon).", "r²SCAN+U single point with independent-particle optics (48 atoms, 80 k-points, 40-point k-mesh for the optics, 384 bands, k·p interpolation between the k-points, spin-polarised): 6.4 min on 16 vCPUs (Intel Xeon).", "r²SCAN+U single point with independent-particle optics (48 atoms, 80 k-points, 1 k-point for the optics, 134 empty bands, spin-polarised): 8.1 min on 16 vCPUs (Intel Xeon).", "Together these used 5.0 vCPU-hours."]}}